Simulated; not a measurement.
{"formula": "CsAg3HfS4", "space_group": "P-43m", "property": "refractive index and optical absorption", "method": {"name": "r²SCAN+rVV10 by independent particles, moved to HSE06's gap, without excitons, local fields, phonons or spin–orbit coupling", "program": "dft", "known_error": "In our tests on 54 crystals with direct gaps over 1.2 eV, it missed the refractive index measured below the gap by 3% on average, while Abbe numbers were about a quarter too high, and absorption near the edge was often only half the measured."}, "notes": ["The onsets share the error of HSE06's gap. In our tests on nine compounds of Cu with an early transition metal, HSE06 was usually too wide, by 0.3 eV on average, and in two such oxides of Ag it was within 0.25.", "The remaining notes are on the crystal's structure and ground state.", "r²SCAN+rVV10 puts Cu's and Ag's filled d levels too high, so such a compound's gap is typically 0.6 to 1.1 eV too narrow, and can close."], "caution": "Some of these results are doubtful; see the notes after them.", "values": {"refractive_index_at_long_wavelengths": 2.14, "electronic_permittivity": 4.6, "refractive_index_at_589_nm": 2.24, "abbe_number": null, "onset_of_direct_absorption_at_1_per_μm_eV": 3.23, "onset_above_band_gap_eV": 0.86, "onset_of_direct_absorption_at_10_per_μm_eV": 4.31, "direct_absorption_at_589_nm_per_μm": 0, "efficiency_of_an_ideal_solar_cell_0.5_μm_thick_by_direct_absorption_percent": 1.8}, "structure": {"cell": {"a": 6.39}, "sites": [["Cs", "1a", 0, 0, 0], ["Ag", "3c", 0, 0.5, 0.5], ["Hf", "1b", 0.5, 0.5, 0.5], ["S", "4e", 0.2858, 0.2858, 0.2858]], "relaxed_in": "r²SCAN+rVV10", "starting_structure": "a calculated one from the Open Quantum Materials Database"}, "ground_state": {"method": "r²SCAN+rVV10", "program": "dft", "energy_above_hull_meV_per_atom": 110, "magnetic_order": "none"}, "notes_on_the_results": {"notes": ["Every transition is moved up by 0.89 eV, which makes the least direct gap 3.23 eV, as in HSE06. The band gap in HSE06 is 2.37 eV, and without phonons nothing is absorbed between the two.", "The transition across r²SCAN+rVV10's least direct gap, at Γ, is allowed: its Kane energy 2|p|²/m is 3.48 eV, as a mean over polarisations. That is summed over the 3 transitions within about 0.03 eV of the lowest.", "Up to 10 eV, the mean ε₂, smoothed by 0.1 eV, has peaks of 9.9 at 5.2 eV and 5.6 at 8.6 eV.", "The index rises by 0.0835 from 656 to 486 nm, for an Abbe number of 14.9, which doesn't count, since with phonons the crystal would absorb some of that light across its indirect gap.", "Sunlight (AM1.5G) offers 7.9 mA/cm² above the band gap of 2.37 eV, of which a film 500 nm thick on a mirror, with no reflection at its front, absorbs 1.0 by direct transitions. With only the radiative loss of a perfect absorber with that gap, a film's efficiency would be 1.8%. With so indirect a gap a real film also absorbs with a phonon's help, as silicon does, and could be far more efficient.", "Spin–orbit coupling, which is left out, narrows the least direct gap by 0.06 eV, and may move the onsets by as much."]}, "run_times": {"this_property": ["HSE06 single point (9 atoms, 32 k-points): 11 s on 16 vCPUs (Intel Xeon).", "r²SCAN+rVV10 single point with independent-particle optics (9 atoms, 54 k-points, 110 bands, k·p interpolation between the k-points): 55 s on 4 vCPUs (Intel Xeon).", "r²SCAN+rVV10 single point with independent-particle optics (9 atoms, 54 k-points, 1 k-point for the optics, 23 empty bands): 12 s on 4 vCPUs (AMD EPYC).", "Together these used 7.4 vCPU-minutes."]}}